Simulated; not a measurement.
{"material": "amorphous Sb₄₉Se₅₁", "family": "selector and phase-change alloys", "design": {"base": "Se", "second": "Sb", "second_percent": 49, "third": null, "third_percent": 0, "fourth": null, "fourth_percent": 0}, "nominal_atomic_percent": {"Sb": 49.0, "Se": 51.0}, "method": "One cell of this glass, which learned potentials quenched from the melt and DFT then relaxed. One cell's values scatter about the glass's. The melts were cooled under a load, which was chosen to bring six trial glasses near their measured densities. So fast a quench leaves more disorder than a real glass has, and the composition may really crystallise or unmix. VASP then calculated the cells in r²SCAN+rVV10 at one k-point, without spin. A cell counts as relaxed if no force is over 0.15 eV/Å. A learned potential proposes how the ions follow a strain or a field, and directions in which it slides are pinned. That can leave one cell's modulus a fifth too high. The moduli are Voigt's averages, an upper bound. Neighbours are counted within 0.4 Å of the sum of their covalent radii but not across four-membered rings, and their means are over the atoms. The mean bond length averages each kind of bond's median. The formation energy is from the elements' crystals and molecules, whose runs had their own cutoff and k-meshes, with no correction. The electrons' responses are plain r²SCAN's. The spectrum is of independent electrons on a finer mesh, with the empty bands raised by HSE06's shift. Tauc's line is fitted where α is 100,000 to 400,000 per cm. The index is at 1550 nm, from that spectrum alone. The index leaves out the defects' absorption, below the Tauc gap or under 0.25 eV in r²SCAN. A nearly gapless cell's index can be a fifth from the others'.", "check_against_measurements": {"summary": "Against measurements on chalcogenide films and glasses, this method's mean error, and its root-mean-square error in a change, were: density 3% low and 4% (32 cases, and 1 with no value); Young's modulus 14% low and 20% (32 cases); index 7% high and 11% (18 cases); dielectric constant κ 4% high and 24% (8 cases, and 2 with no value); Tauc gap 22% low and 29% (27 cases). Over amorphous materials of all sorts, they were 1% high and 2% for 50 bond lengths, and 1% high and 13% for 53 coordination numbers. Between like materials the Tauc gap did no better than predicting no change. There were too few cases to judge dielectric constant κ. No formation energy or thermal conductivity was compared.", "properties": {"density": {"bar": "met", "least_change_taken_as_resolved": "10%"}, "Young's modulus": {"bar": "missed, with an error in a change of 20%, against a bar of 13% and 44% for predicting no change", "least_change_taken_as_resolved": "22%"}, "refractive index": {"bar": "missed, with an error in a change of 11%, against a bar of 3.5% and 22% for predicting no change", "least_change_taken_as_resolved": "13%"}, "mean bond length": {"bar": "missed, with an error in a change of 2.7% among films, against a bar of 2% and 22% for predicting no change", "least_change_taken_as_resolved": "4%"}, "mean coordination number": {"bar": "missed, with an error in a change of 13% (15% among films), against a bar of 10% and 69% for predicting no change", "least_change_taken_as_resolved": "17%"}}, "failed": {"Tauc gap, between like materials": "an error in a change of 29%, against a bar of 9% and 24% for predicting no change"}}, "atoms_in_the_cell": {"Sb": 48, "Se": 50}, "density_g_per_cm3": 5.366, "youngs_modulus_gpa": 21.1, "mean_coordination": 2.612, "mean_bond_length_angstrom": 2.693, "formation_energy_ev_per_atom": -0.116, "bulk_modulus_gpa": 17.738, "shear_modulus_gpa": 8.104, "failures": [], "structure_from_the_learned_potential": {"cubic_cell_side_angstrom": 14.354, "positions_angstrom": {"Sb": [[4.31, 9.484, 5.112], [8.179, 0.27, 10.87], [2.855, 7.974, 13.817], [2.084, 0.944, 1.293], [4.683, 6.659, 3.066], [1.753, 0.915, 10.326], [9.59, 5.581, 6.037], [12.334, 8.736, 4.128], [6.837, 5.658, 4.81], [3.87, 5.805, 7.815], [1.639, 7.663, 10.056], [11.168, 13.753, 8.917], [13.677, 9.444, 13.688], [5.355, 9.027, 8.632], [9.238, 1.109, 4.949], [7.201, 1.677, 8.34], [10.211, 2.896, 6.973], [6.077, 3.05, 1.439], [0.359, 0.3, 7.693], [12.596, 10.368, 10.02], [7.016, 9.574, 11.972], [4.161, 12.114, 9.866], [0.132, 4.723, 7.693], [9.942, 10.707, 6.582], [3.11, 4.538, 4.217], [7.249, 6.396, 9.497], [10.971, 4.959, 3.572], [5.514, 12.667, 2.522], [10.868, 6.4, 9.305], [4.081, 13.592, 13.665], [5.904, 3.726, 12.406], [10.787, 4.503, 12.652], [0.22, 11.913, 5.208], [5.551, 3.828, 6.573], [4.231, 1.148, 5.984], [9.784, 13.627, 1.677], [1.672, 12.883, 12.099], [4.261, 12.554, 5.137], [10.339, 6.821, 1.388], [11.876, 14.197, 5.404], [1.665, 7.423, 2.071], [14.189, 2.741, 11.476], [12.519, 2.234, 0.694], [10.681, 11.348, 12.854], [8.198, 10.086, 1.311], [3.772, 1.746, 12.336], [14.198, 1.963, 3.022], [12.514, 0.55, 12.596]], "Se": [[0.371, 9.327, 5.092], [5.273, 5.479, 0.887], [8.342, 7.865, 2.64], [1.689, 10.306, 0.016], [5.761, 13.048, 11.704], [0.809, 10.139, 10.201], [9.445, 9.067, 13.174], [13.095, 6.222, 4.418], [0.191, 13.79, 14.031], [12.05, 11.065, 0.716], [1.39, 4.834, 2.237], [10.846, 11.633, 4.365], [6.452, 8.5, 6.158], [13.921, 7.147, 8.593], [3.072, 9.441, 7.475], [10.087, 1.89, 1.473], [13.54, 7.74, 1.247], [2.191, 2.95, 13.97], [4.102, 9.802, 11.1], [12.422, 2.552, 5.577], [7.701, 3.62, 3.381], [12.343, 11.28, 7.564], [12.693, 4.71, 0.222], [10.889, 8.317, 6.256], [5.964, 9.866, 14.339], [6.399, 7.033, 11.875], [6.151, 11.494, 8.351], [5.713, 3.943, 9.875], [7.424, 0.104, 2.574], [10.498, 1.423, 10.533], [8.848, 13.049, 13.634], [4.175, 1.911, 2.844], [2.255, 6.442, 5.861], [9.167, 8.388, 9.347], [9.084, 4.628, 10.074], [0.935, 6.849, 12.468], [2.208, 4.336, 9.223], [6.772, 10.678, 3.518], [8.886, 5.325, 14.212], [12.992, 13.99, 3.025], [9.392, 12.17, 9.784], [4.723, 0.757, 8.537], [12.92, 3.185, 9.21], [7.676, 14.112, 6.509], [11.911, 6.61, 11.699], [7.84, 2.11, 12.78], [1.668, 12.446, 7.366], [2.204, 12.51, 3.55], [1.688, 1.847, 6.025], [13.217, 12.958, 10.459]]}}, "structure_relaxed_by_dft": {"cubic_cell_side_angstrom": 14.472, "positions_angstrom": {"Sb": [[4.223, 9.739, 5.075], [8.187, 0.285, 11.046], [2.826, 8.075, 13.946], [2.022, 0.683, 1.139], [4.66, 6.655, 2.91], [1.497, 0.403, 10.528], [9.665, 6.0, 5.75], [12.435, 8.822, 4.078], [6.8, 5.647, 4.498], [3.788, 5.987, 7.791], [1.617, 7.917, 10.201], [11.033, 13.797, 8.72], [13.651, 9.645, 13.898], [5.383, 8.961, 8.542], [9.431, 1.366, 5.335], [7.269, 1.883, 8.709], [10.775, 3.419, 6.966], [5.873, 2.931, 1.364], [0.561, 0.532, 7.715], [12.403, 10.573, 10.219], [6.906, 9.737, 12.02], [4.264, 12.08, 9.667], [0.156, 4.919, 7.858], [9.977, 10.512, 6.7], [3.02, 4.611, 4.209], [7.438, 6.512, 9.653], [11.115, 5.094, 3.37], [5.475, 12.758, 2.596], [11.094, 6.327, 9.544], [4.413, 13.717, 13.728], [5.771, 3.614, 12.405], [10.855, 4.399, 12.855], [0.116, 12.106, 5.209], [5.623, 4.098, 6.591], [4.564, 1.4, 5.998], [9.669, 13.813, 1.967], [1.982, 12.391, 12.599], [4.227, 12.706, 5.236], [10.416, 6.924, 1.196], [12.125, 0.203, 5.478], [1.556, 7.444, 2.092], [14.292, 2.524, 11.571], [12.592, 1.978, 0.645], [10.779, 11.634, 13.166], [8.25, 10.232, 1.262], [3.644, 1.563, 12.206], [14.424, 1.891, 2.855], [12.381, 0.327, 12.233]], "Se": [[0.333, 9.503, 4.977], [5.064, 5.373, 0.752], [8.527, 8.003, 2.585], [1.653, 10.439, 0.146], [5.841, 13.113, 11.603], [0.629, 10.314, 10.354], [9.491, 9.357, 13.264], [13.248, 6.296, 4.237], [0.258, 13.745, 14.038], [12.116, 11.15, 0.953], [1.364, 4.852, 2.152], [10.782, 11.631, 4.585], [6.278, 8.466, 6.091], [14.0, 7.32, 8.793], [3.108, 9.73, 7.581], [10.214, 1.902, 1.729], [13.583, 7.801, 1.229], [2.205, 2.75, 14.001], [4.113, 9.954, 11.244], [12.919, 2.731, 5.551], [7.677, 3.701, 3.062], [12.364, 11.12, 7.674], [12.774, 4.504, 0.246], [11.266, 8.143, 6.389], [5.987, 9.944, 14.447], [6.52, 7.132, 12.005], [6.44, 11.368, 8.474], [5.764, 3.987, 9.894], [7.314, 0.158, 2.835], [10.616, 1.409, 10.415], [8.89, 13.252, 13.982], [3.989, 2.14, 2.946], [2.073, 6.534, 5.961], [9.442, 8.355, 9.532], [9.164, 4.625, 10.172], [0.901, 7.022, 12.606], [2.229, 4.503, 9.336], [6.688, 10.697, 3.493], [8.945, 5.239, 14.36], [13.079, 14.096, 3.075], [9.731, 12.103, 10.11], [4.98, 0.648, 8.526], [13.115, 3.25, 9.377], [8.701, 14.202, 7.269], [11.987, 6.553, 11.966], [7.782, 2.108, 12.889], [1.55, 12.627, 7.393], [2.19, 12.576, 3.623], [1.999, 2.0, 6.118], [13.445, 13.125, 10.443]]}}, "run_times": ["melt and quench on a learned NEP in LAMMPS, and an anneal on PET-MAD-S 1.6, 6 runs (98 to 102 atoms): 816 to 1,437 s each on 4 vCPUs (AMD EPYC, Intel Xeon).", "r²SCAN+rVV10 relaxation in VASP, 5 runs (98 to 102 atoms): 618 to 939 s each on 16 vCPUs (AMD EPYC, Intel Xeon).", "r²SCAN response to a field in VASP, with no result: 8,096 s on 16 vCPUs (AMD EPYC).", "r²SCAN+rVV10 elastic constants in VASP, 5 runs (98 to 102 atoms): 664 to 1,515 s each on 16 vCPUs (AMD EPYC, Intel Xeon).", "HSE06 levels in VASP, 3 runs (98 to 102 atoms): 207 to 271 s each on 16 vCPUs (AMD EPYC, Intel Xeon).", "r²SCAN optical spectrum in VASP, 3 runs (98 to 102 atoms): 492 to 511 s each on 16 vCPUs (AMD EPYC, Intel Xeon).", "r²SCAN response to a field in VASP, 2 runs (98 to 102 atoms): 1,312 to 2,445 s each on 16 vCPUs (AMD EPYC, Intel Xeon).", "r²SCAN+rVV10 force constants in VASP, 2 runs (98 to 102 atoms): 411 to 1,141 s each on 16 vCPUs (AMD EPYC, Intel Xeon)."]}